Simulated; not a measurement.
{"title": "Ge (adatom) + Ga (top layer) → Ge (top layer) + Ga (adatom), on GaN(10-10), with its path", "sort": "an adatom's exchange into the top layer", "process": "epitaxy on GaN from the vapour, or its doping, pretreatment or contamination", "equation": "Ge (adatom) + Ga (top layer) → Ge (top layer) + Ga (adatom)", "surface": "GaN(10-10): the unreconstructed m-plane. It is clean. Before the step it holds one adatom, in the lowest place that was found outside the top layer. The displaced atom ends wherever the lowest path that was found leaves it, which needn't be its own lowest place.", "series": [{"series": "an adatom's exchange into the top layer, as the dopant changes (its sublattice: cation sites; crystal: GaN; face: (10-10); cover: none)", "what_changes": "the dopant", "here": "Ge"}, {"series": "an adatom's exchange into the top layer, as the crystal changes (dopant: Ge; its sublattice: cation sites; face: (10-10); cover: none)", "what_changes": "the crystal", "here": "GaN"}, {"series": "an adatom's exchange into the top layer, as the face changes (dopant: Ge; its sublattice: cation sites; crystal: GaN; cover: none)", "what_changes": "the face", "here": "(10-10)"}], "method": {"slab": "The slab has 6 atomic layers, and was built at the bulk's r²SCAN+rVV10 lattice constants. Its lowest two layers are held, as is the underside's ending of H. The top's reconstruction and cover were chosen, and weren't tested against others. For this record DFT relaxed all but the 48 held atoms of the slab's 113 (Ga₄₈GeN₄₈H₁₆), in a periodic cell of 12.71 by 10.35 Å at 90° (1.32 nm²) that is 22.5 Å high.", "dft": "Plane-wave PAW DFT in our DFT code, with a cutoff of 510 eV (around which the plane waves fade out), a 2×2 mesh of k-points shifted from Γ by 0.5 and 0.5 of a step, Gaussian smearing of 0.02 eV and a dipole correction. Structures were converged on r²SCAN+rVV10's own forces, to 0.03 eV/Å unless a doubt says otherwise, by our optimiser, in which a learned potential only chooses the next point. Each energy is then a single point with a search for lower electronic states, magnetic ones included. The values in HSE06-D3(BJ), rev-vdW-DF2 and RPBE are such single points on r²SCAN+rVV10's structures, and not those methods' own minima or saddles. RPBE has no dispersion term, so can put a state that dispersion binds, as it does a large adsorbed molecule, far too high.", "search": "Paths were searched with the potential PET-MAD (PET-MAD-S 1.6, learned from r²SCAN without spin), with D3(BJ) added. It relaxed 30 chains of images to 5 given ends, and found 30 paths, repeats included. 3 of the lowest paths were then tried in DFT. The record gives one that runs downhill from the gas if there is one, and otherwise the lowest, preferring those without side reactions. Each saddle has a negative curvature in DFT, and was followed down on both sides. A lower path, or another reaction altogether, may exist.", "zero_point_terms": "They are harmonic, from the vibrations of 6 atoms at and around the reacting bonds, with all the others held. Each is for r²SCAN+rVV10's own states, and needn't suit a method whose value is between others.", "warnings": "The optimiser's points go through the program's interface for dynamics, which can warn of a trajectory's energy whenever the search jumps to an unrelated structure. A real change of electronic state at a given structure shows against its single point, and is then listed as a doubt."}, "known_errors": ["This sort of step hasn't been checked against measurements. Where 17 of our saddles' energies from the gas were set against experiments, mostly for small molecules on silicon and metals, r²SCAN+rVV10 was off by 0.38 eV on average (70% of their mean size), and too low in 16. On the same structures the error was 0.30 eV (55%) in rev-vdW-DF2, 0.28 eV (51%) in RPBE.", "In 94 random steps of this kind, a second search with two to four times the tries found a path more than 0.1 eV lower, or one with no barrier, in 6, where barriers averaged 1.0 eV. Six slower ones hadn't ended, and neither search can find a mechanism that wasn't among its routes.", "On our structures, mostly of non-metals, VASP's single points repeated 133 of r²SCAN+rVV10's barriers to 0.008 eV on average (1% of their mean size), and 159 reaction energies to 0.012 eV (1%). A finer k-mesh moved such values by under 0.01 eV on average (under 1%), and by 0.17 eV at most.", "Energies are electronic ones, extrapolated to no smearing, with no zero-point, thermal or entropy terms and no spin–orbit coupling. They hold for this slab and coverage, and the slab's size wasn't varied for this case."], "reacting_bonds": {"site_and_mechanism": "the Ge adatom takes a top Ga atom's place, and pushes it out onto the surface"}, "outcome": "Two saddles were found on the path.", "values": [{"quantity": "barrier", "definition": "The energy of saddle 2 less that of the surface before the step. It's the path's largest rise from a minimum to a later saddle.", "eV": {"r²SCAN+rVV10": 1.22, "HSE06-D3(BJ)": 1.39, "rev-vdW-DF2": 1.07, "RPBE": 1.12}, "agreement": "The slab's 3 methods with dispersion span 0.32 eV, or 26% of r²SCAN+rVV10's value.", "zero_point_term_to_add_eV": {"r²SCAN+rVV10": -0.02}}, {"quantity": "reverse barrier", "definition": "The energy of saddle 2 less that of the path's end. It's the largest such rise on the way back from the path's end.", "eV": {"r²SCAN+rVV10": 1.7, "HSE06-D3(BJ)": 1.9, "rev-vdW-DF2": 1.7, "RPBE": 1.74}, "agreement": "The slab's 3 methods with dispersion span 0.20 eV, or 12% of r²SCAN+rVV10's value.", "zero_point_term_to_add_eV": {"r²SCAN+rVV10": -0.02}}, {"quantity": "reaction energy", "definition": "The energy of the path's end less that of the surface before the step. It's negative where the step releases energy. The product is the minimum in which this path ends, and may not be the lowest.", "eV": {"r²SCAN+rVV10": -0.48, "HSE06-D3(BJ)": -0.52, "rev-vdW-DF2": -0.63, "RPBE": -0.62}, "agreement": "The slab's 3 methods with dispersion agree on the sign, and span 0.15 eV, or 31% of r²SCAN+rVV10's value. RPBE, without dispersion, has the same sign as r²SCAN+rVV10.", "zero_point_term_to_add_eV": {"r²SCAN+rVV10": 0.0}}], "rate_constants": {"about": "log₁₀ of rates in s⁻¹ over one saddle at one site, by harmonic transition-state theory. Each takes its method's energies, and r²SCAN+rVV10's quantum vibrations of the atoms that the zero-point terms cover, with those under 50 cm⁻¹ raised to that. The spread is that of the methods with dispersion. It isn't the whole error, since tunnelling, other paths, anharmonic motion and the other atoms' entropy are left out. None is given where a barrier is too low for the theory, or from a molecule that the method binds by under 3kT. They haven't been checked against measurements, and aren't rates of growth or etching.", "tables": [{"of": "From the surface before the step over saddle 2.", "rates": [{"celsius": 700, "log10_per_second": {"r²SCAN+rVV10": 6.4, "HSE06-D3(BJ)": 5.5, "rev-vdW-DF2": 7.1, "RPBE": 6.9}, "spread_in_decades": 1.6}, {"celsius": 900, "log10_per_second": {"r²SCAN+rVV10": 7.4, "HSE06-D3(BJ)": 6.7, "rev-vdW-DF2": 8.1, "RPBE": 7.9}, "spread_in_decades": 1.4}, {"celsius": 1100, "log10_per_second": {"r²SCAN+rVV10": 8.2, "HSE06-D3(BJ)": 7.6, "rev-vdW-DF2": 8.7, "RPBE": 8.6}, "spread_in_decades": 1.1}]}, {"of": "Backwards from the path's end over saddle 2.", "rates": [{"celsius": 700, "log10_per_second": {"r²SCAN+rVV10": 3.8, "HSE06-D3(BJ)": 2.7, "rev-vdW-DF2": 3.8, "RPBE": 3.6}, "spread_in_decades": 1.1}, {"celsius": 900, "log10_per_second": {"r²SCAN+rVV10": 5.3, "HSE06-D3(BJ)": 4.4, "rev-vdW-DF2": 5.3, "RPBE": 5.1}, "spread_in_decades": 0.9}, {"celsius": 1100, "log10_per_second": {"r²SCAN+rVV10": 6.4, "HSE06-D3(BJ)": 5.6, "rev-vdW-DF2": 6.4, "RPBE": 6.2}, "spread_in_decades": 0.8}]}]}, "states": {"about": "All of these are r²SCAN+rVV10's, unless a key names another method. An atom's number is its place in the cell, and a bonded neighbour is any atom within about 1.3 times the sum of the covalent radii, which at a saddle can be a mere contact. Energies count from the surface before the step, with any arriving gas far away. An imaginary wavenumber is from DFT's curvature along a direction that the optimiser's model gave, so its size is a lower limit. Atoms' moments are Hirshfeld's. A slab's gap and edges are those of the whole thin slab at its k-points, surface states and underside included, so they aren't the material's own. Those points omit Γ, so they can overstate even the slab's gap, and serve only to compare states. The dipole is the whole cell's, and is positive where its positive end is on top.", "in_order": [{"state": "the surface before the step", "is": "a minimum", "energy_eV": 0.0, "bonded_neighbours_Å": {"Ge113": "N14 1.95, Ga2 2.64", "Ga10": "N30 1.88, N31 1.88, N14 1.88"}, "bader_charges_e": {"Ge113": 0.52, "Ga10": 1.58}, "gap_eV": {"r²SCAN+rVV10": 1.19, "HSE06-D3(BJ)": 1.82}, "band_edges_from_the_vacuum_eV": {"r²SCAN+rVV10": {"highest_filled": -4.87, "lowest_empty": -3.68}, "HSE06-D3(BJ)": {"highest_filled": -5.08, "lowest_empty": -3.26}}, "dipole_e_Å": 0.17}, {"state": "the path's start", "is": "a minimum", "energy_eV": 0.0}, {"state": "saddle 1", "is": "a saddle", "energy_eV": 0.47, "imaginary_wavenumber_per_cm": 89, "bonded_neighbours_Å": {"Ge113": "N14 1.89", "Ga10": "N14 1.91, N31 1.93, N30 1.93"}, "bader_charges_e": {"Ge113": 0.53, "Ga10": 1.33}, "moments_muB": {"cell": 0.0, "Ga10": -0.24, "Ga2": 0.15}, "gap_eV": {"r²SCAN+rVV10": 1.05, "HSE06-D3(BJ)": 1.42}, "dipole_e_Å": 0.15, "other_bonds_since_the_reactants": "Ga2–Ge113 parted"}, {"state": "intermediate 1", "is": "a minimum", "energy_eV": 0.07, "other_bonds_since_the_reactants": "Ga10–Ge113 formed, and Ga2–Ge113 parted"}, {"state": "saddle 2", "is": "a saddle", "energy_eV": 1.22, "imaginary_wavenumber_per_cm": 70, "bonded_neighbours_Å": {"Ge113": "N14 1.79, N31 2.40, Ga10 2.61", "Ga10": "N6 2.06, N30 2.22, Ge113 2.61"}, "bader_charges_e": {"Ge113": 0.92, "Ga10": 0.72}, "gap_eV": {"r²SCAN+rVV10": 1.92, "HSE06-D3(BJ)": 2.46}, "dipole_e_Å": 0.23, "other_bonds_since_the_reactants": "N6–Ga10, Ga10–Ge113 and N31–Ge113 formed, and Ga2–Ge113, Ga10–N14 and Ga10–N31 parted"}, {"state": "the path's end", "is": "a minimum", "energy_eV": -0.48, "bonded_neighbours_Å": {"Ge113": "N14 1.85, N31 2.05, N30 2.05, Ga10 2.90", "Ga10": "N6 2.09, Ge113 2.90"}, "bader_charges_e": {"Ge113": 1.15, "Ga10": 0.51}, "gap_eV": {"r²SCAN+rVV10": 1.69, "HSE06-D3(BJ)": 2.3}, "dipole_e_Å": 0.1, "other_bonds_since_the_reactants": "N6–Ga10, N30–Ge113 and N31–Ge113 formed, and Ga2–Ge113, Ga10–N14, Ga10–N30 and Ga10–N31 parted"}]}, "structures": {"about": "Positions in Å of the reacting groups and the atoms that hold them, with the vacuum along +z. The slab is periodic in its plane, so two bonded atoms may be printed a cell apart. The minima and saddles are r²SCAN+rVV10's.", "the path's start": "Ga2 4.77 2.54 14.10; N6 4.77 4.43 13.92; Ga10 4.77 7.87 13.66; N14 4.77 9.73 13.94; N30 3.19 7.08 13.01; N31 6.34 7.08 13.01; Ge113 4.76 10.73 15.62", "saddle 1": "Ga2 4.77 2.58 13.94; N6 4.77 4.43 13.90; Ga10 4.77 7.80 13.90; N14 4.77 9.70 13.68; N30 3.20 7.08 13.03; N31 6.33 7.08 13.03; Ge113 4.78 10.16 15.51", "saddle 2": "Ga2 4.75 2.77 13.65; N6 4.69 4.61 13.86; Ga10 4.08 6.29 14.89; N14 4.83 9.83 13.98; N30 3.12 6.97 13.00; N31 6.37 7.16 13.06; Ge113 5.53 8.45 14.90", "the path's end": "Ga2 4.77 2.70 13.62; N6 4.76 4.53 13.93; Ga10 4.73 5.38 15.84; N14 4.77 9.57 13.83; N30 3.21 7.10 12.99; N31 6.32 7.10 12.99; Ge113 4.77 7.75 14.17"}, "run_times": ["relaxations with the learned potential PET-MAD and D3(BJ), 5 runs (113 atoms): 61 to 105 s each on 8 vCPUs (AMD EPYC).", "r²SCAN+rVV10 relaxation in our DFT code, with the learned potential PET-MAD choosing the steps, 5 runs (113 atoms): 54 to 281 s each on 16 vCPUs (AMD EPYC).", "r²SCAN+rVV10 single point in our DFT code, with a search for lower electronic states, 15 runs (113 atoms): 141 to 1,195 s each on 16 vCPUs (AMD EPYC, Intel Xeon).", "search for the step's paths with the learned potential PET-MAD and D3(BJ) (113 atoms): 3,621 s on 16 vCPUs (AMD EPYC).", "r²SCAN+rVV10 search for saddles and their ends in our DFT code, with the learned potential PET-MAD choosing the steps, 2 runs (113 atoms): 1,904 to 5,369 s each on 16 vCPUs (AMD EPYC).", "rev-vdW-DF2 single point in our DFT code, with a search for lower electronic states (113 atoms): 141 s on 16 vCPUs (AMD EPYC).", "RPBE single point in our DFT code, with a search for lower electronic states (113 atoms): 199 s on 16 vCPUs (Intel Xeon).", "HSE06-D3(BJ) single point in our DFT code, with a search for lower electronic states (113 atoms): 21 s on one H200.", "rev-vdW-DF2 single points on 3 structures in our DFT code, with a search for lower electronic states (113 atoms): 609 s on 16 vCPUs (AMD EPYC).", "RPBE single points on 3 structures in our DFT code, with a search for lower electronic states (113 atoms): 433 s on 16 vCPUs (AMD EPYC).", "HSE06-D3(BJ) single points on 3 structures in our DFT code, with a search for lower electronic states (113 atoms): 71 s on one H200.", "r²SCAN+rVV10 force constants by finite differences in our DFT code, 4 runs (113 atoms): 729 to 4,146 s each on 16 vCPUs (AMD EPYC)."]}